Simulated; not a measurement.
{"formula": "NiAl", "space_group": "Pm-3m", "property": "relaxed structure and ground state", "method": {"name": "LDA", "program": "dft", "in_general": "The crystal is relaxed with density functional theory in a plane-wave PAW code, using LDA, the local density approximation, with spin. DFT starts from a learned potential's guess (PET-MAD or PET-OMat) where that lies near the starting structure, and from the starting structure too where the guess goes far. A few collinear magnetic orders are tried wherever a moment survives, and the relaxation keeps the starting symmetry unless such an order lowers it. All this is at 0 K, for perfectly ordered crystals, without zero-point energy, spin–orbit coupling, a Hubbard U or long-range dispersion forces.", "caveats": ["Its PAW files were made for PBE, and in tests two programs' LDA formation energies typically differed by 0.01 eV per atom, and by 0.02 in oxides."]}, "structure": {"cell": {"a": 2.832}, "sites": [["Ni", "1a", 0, 0, 0], ["Al", "1b", 0.5, 0.5, 0.5]], "relaxed_in": "LDA", "starting_structure": "a measured one from the Crystallography Open Database", "before_relaxation": {"space_group": "Pm-3m", "cell": {"a": 2.881}, "sites": [["Ni", "1a", 0, 0, 0], ["Al", "1b", 0.5, 0.5, 0.5]]}}, "values": {"volume_Å3_per_atom": 11.36, "density_g_per_cm3": 6.26, "formation_energy_eV_per_atom": -0.705, "band_gap_eV": 0.0, "magnetic_order": "none"}, "measured": ["Measured at an unlisted temperature: a = 2.881 Å (Wyckoff, Crystal Structures, volume 1, 1963; COD 9008802). The relaxed volume is 5.0% smaller."], "notes_on_the_results": {"notes": ["Relaxed NiAl: space group Pm-3m, 2 atoms in the primitive cell, 11.36 Å³ per atom, 6.26 g/cm³", "Neighbours: Ni has 8 Al at 2.45 Å and 6 Ni at 2.83 Å. Al has 8 Ni at 2.45 Å and 6 Al at 2.83 Å.", "Formation energy: −0.705 eV per atom, from ferromagnetic fcc Ni (space group Fm-3m) and fcc Al (space group Fm-3m).", "Magnetism: no moments. No lower state came from starting with parallel spins.", "Band gap (LDA): none, so it is a metal. The density of states at the Fermi level, averaged over about 0.1 eV, is 0.39 per eV per atom."]}, "run_times": {"this_calculation": ["LDA single point, 4 runs (2 atoms): from 1 s (500 k-points, spin-polarised) to 2 s (2,916 k-points, spin-polarised, light settings) on 4 vCPUs (AMD EPYC), summing to 5 s.", "LDA relaxation, 2 runs (2 atoms): 3 s (4,000 k-points, 4 steps) and 5 s (9,826 k-points, 3 steps) on 4 vCPUs (AMD EPYC).", "LDA single point with band energies (2 atoms, 2,048 k-points, bands at 285 k-points): 1 s on 4 vCPUs (AMD EPYC).", "Together these used 56 vCPU-seconds."]}}